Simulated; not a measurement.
{"formula": "MgAu(SeO3)2", "space_group": "C2/m", "property": "altermagnetism and spin splitting", "method": {"name": "r²SCAN", "program": "dft", "known_error": "Its classing of a given order agreed with a second analysis for all 137 antiferromagnets in our tests, so it is as sure as the calculated order and structure."}, "notes": ["In the calculated order, spins are opposed in half of the Au–Au pairs at 5.00 Å and in all at 5.43 Å. The real crystal's pattern can be another.", "The values leave out spin–orbit coupling.", "The remaining notes are on the crystal's structure and ground state.", "r²SCAN can choose the wrong magnetic order, or give one to a crystal that really has none."], "caution": "The crystal's structure or ground state is in some doubt; see the notes after the results.", "structure": {"cell": {"a": 8.398, "b": 5.426, "c": 6.55, "beta": 95.06}, "sites": [["Mg", "2a", 0, 0, 0], ["Au", "2c", 0, 0, 0.5], ["Se", "4i", 0.3512, 0, 0.2734], ["O", "4i", 0.2414, 0, 0.0545], ["O", "8j", 0.0164, 0.2557, 0.7536]], "relaxed_in": "r²SCAN", "starting_structure": "a calculated one from the Open Quantum Materials Database"}, "values": {"is_altermagnet": false, "largest_spin_moment_within_a_sphere_μB": 0.45}, "ground_state": {"method": "r²SCAN", "program": "dft", "energy_above_hull_meV_per_atom": 103, "magnetic_order": "antiferromagnetic"}, "notes_on_the_results": {"notes": ["It isn't an altermagnet, since a translation takes one spin's atoms to the other's, which makes the two spins' bands the same at every k-point. None of the orders that were searched is one.", "The remaining notes are on the crystal's structure and ground state.", "Without a U, the gap in r²SCAN of a compound with moments on an open d shell can be several times too narrow."]}}